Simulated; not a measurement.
{"formula": "WFe4Ni", "space_group": "F-43m", "property": "band gap", "method": {"name": "HSE06, without phonons or spin–orbit coupling", "program": "dft", "known_error": "In our tests HSE06 closed several narrow gaps, of up to 0.3 eV, and an optical one of 0.75 eV. A zero can also be false where the real crystal has a lower symmetry."}, "notes": ["The remaining notes are on the crystal's structure and ground state.", "r²SCAN puts the magnetic metals Cr, Fe and Co too low in energy beside many of their compounds, so one that has been made can seem unstable, most of all where that element is among its competing phases.", "The magnetic orders were compared without spin–orbit coupling, which is strong on W, and can change which is lowest.", "r²SCAN can give a metal moments that are too large, or that the real one lacks, and can choose the wrong order."], "values": {"band_gap_eV": 0.0}, "structure": {"cell": {"a": 6.592}, "sites": [["W", "4a", 0, 0, 0], ["Fe", "16e", 0.6251, 0.6251, 0.6251], ["Ni", "4c", 0.25, 0.25, 0.25]], "relaxed_in": "r²SCAN", "starting_structure": "a calculated one from the Alexandria database"}, "ground_state": {"method": "r²SCAN", "program": "dft", "energy_above_hull_meV_per_atom": 248, "band_gap_eV": 0.0, "band_gap_with_spin_orbit_eV": 0.0, "magnetic_order": "ferrimagnetic"}, "notes_on_the_results": {"notes": ["Neither spin has a gap at the Fermi level in HSE06."]}, "run_times": {"this_property": ["HSE06 single point with band energies (6 atoms, 6×6×6 k-mesh, bands at 7 k-points, spin-polarised): 35 s on 16 vCPUs (AMD EPYC).", "HSE06 single point (6 atoms, 6×6×6 k-mesh, spin-polarised): 21 s on 16 vCPUs (AMD EPYC).", "Together these used 15 vCPU-minutes."]}}